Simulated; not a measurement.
{"formula": "LiMoOsAl", "space_group": "F-43m", "property": "relaxed structure and formation energy", "method": {"name": "r²SCAN", "program": "dft", "known_error": "On alloys and other crystals with few anions or none in our tests, it missed measured formation enthalpies by 0.05 eV per atom and volumes by 1.5% on average. Its competing phases and elements may have used any of our builds. Put on one zero, their energies agreed within 0.13 meV per atom in nine of ten, but about one magnetic run in fifty ended in another state."}, "notes": ["A learned potential took the relaxation's first steps, and DFT finished it. No distortion of lower symmetry was looked for, except any that an order of spins or orbitals brings, so the crystal may be unstable against one.", "The values with spin–orbit coupling rest on a further run, with no atom moved. All the others leave it out.", "The hull is built from a list of measured and predicted phases of these elements, in the same method. Most of those were relaxed by a learned potential and then loosely by DFT, which in a few left the potential's cell as it was.", "In our tests the cohesive energies of 22 transition metals missed by 0.4 eV per atom on average, and a compound carries its elements' errors in proportion.", "The states at the Fermi level are averaged over about 0.1 eV.", "The formation energy is relative to bcc Li, bcc Mo, hcp Os and fcc Al.", "Our list of phases has no other structure of this formula, so none was compared."], "structure": {"cell": {"a": 6.039}, "sites": [["Li", "4a", 0, 0, 0], ["Mo", "4c", 0.25, 0.25, 0.25], ["Os", "4b", 0.5, 0.5, 0.5], ["Al", "4d", 0.75, 0.75, 0.75]], "relaxed_in": "r²SCAN", "before_relaxation": {"source": "a calculated one from the Open Quantum Materials Database", "space_group": "F-43m", "cell": {"a": 6.06}, "sites": [["Li", "4a", 0, 0, 0], ["Mo", "4c", 0.25, 0.25, 0.25], ["Os", "4b", 0.5, 0.5, 0.5], ["Al", "4d", 0.75, 0.75, 0.75]]}}, "values": {"formation_energy_eV_per_atom": -0.338, "energy_above_hull_meV_per_atom": 0, "cohesive_energy_eV_per_atom": 5.07, "band_gap_eV": 0.0, "states_at_fermi_level_per_eV_per_atom": 0.07, "unenhanced_sommerfeld_coefficient_mJ_per_K2_per_mol_of_atoms": 0.17, "density_g_per_cm3": 9.66, "volume_Å3_per_atom": 13.76, "magnetic_order": "none", "formation_energy_with_spin_orbit_eV_per_atom": -0.333, "band_gap_with_spin_orbit_eV": 0.0, "states_at_fermi_level_with_spin_orbit_per_eV_per_atom": 0.08, "dimensions_of_bonding": 3, "is_polar": false, "nearest_neighbours_Å": {"Li–Mo": 2.61, "Mo–Os": 2.61, "Os–Al": 2.61}, "neighbours": {"Li": "4 Mo at 2.61 Å, 4 Al at 2.61 Å and 6 Os at 3.02 Å", "Mo": "4 Os at 2.61 Å, 4 Li at 2.61 Å and 6 Al at 3.02 Å", "Os": "4 Al at 2.61 Å, 4 Mo at 2.61 Å and 6 Li at 3.02 Å", "Al": "4 Os at 2.61 Å, 4 Li at 2.61 Å and 6 Mo at 3.02 Å"}, "lowest_mixture_of_other_formulas": [{"formula": "MoOs4Al3", "space_group": "P4/mmm", "share_of_atoms": 0.5, "formation_energy_eV_per_atom": -0.398, "structure_is_by_analogy": true}, {"formula": "Mo3Al", "space_group": "Pm-3n", "share_of_atoms": 0.25, "formation_energy_eV_per_atom": -0.257, "structure_is_from": "the Materials Project"}, {"formula": "Li", "share_of_atoms": 0.25}], "energy_above_that_mixture_meV_per_atom": -75}, "notes_on_the_results": {"notes": ["The relaxed crystal is itself among the listed phases, one from OQMD.", "No lower state came from starting with parallel spins.", "Its electrons could fill whole bands, but these overlap the next by at least 0.78 eV."]}, "run_times": {"relaxation_and_ground_state": ["The learned potential PET-MAD, first guess at the structure, which DFT may not use (4 atoms): 14 s on 4 vCPUs (AMD EPYC).", "r²SCAN single point, 4 runs (4 atoms): from 5 s (8×8×8 k-mesh, light settings) to 8 s (6×6×6 k-mesh, spin-polarised) on 4 vCPUs (Intel Xeon), summing to 25 s.", "r²SCAN relaxation, 2 runs (4 atoms): 6 s (9×9×9 k-mesh, 4 steps) and 16 s (16×16×16 k-mesh, 5 steps) on 4 vCPUs (Intel Xeon).", "r²SCAN single point with band energies (4 atoms, 9×9×9 k-mesh, bands at 132 k-points): 8 s on 4 vCPUs (Intel Xeon).", "r²SCAN single point with density of states (4 atoms, 14×14×14 k-mesh): 10 s on 4 vCPUs (Intel Xeon).", "r²SCAN+SOC single point with density of states (4 atoms, 14×14×14 k-mesh): 8 s on 16 vCPUs (Intel Xeon).", "Together these used 7.4 vCPU-minutes."]}}